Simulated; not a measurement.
{"formula": "YCuO2", "space_group": "R-3m", "property": "orbital make-up of the electronic states", "method": {"name": "r²SCAN, with Löwdin's projections of the states", "program": "our DFT code", "known_error": "In our tests on 61 crystals, our DFT code and VASP agreed within 0.05 eV on a centre and 1 point on a share nine times in ten, but another choice of orbitals often changes a share by 10 to 60% of itself, and typically moves a centre by 0.1 eV, or by 0.3 for an early metal's d and 0.7 for a metal's p."}, "notes": ["Our DFT code projects the states on free atoms' orbitals, made orthogonal by Löwdin's method, and our own script averages over energy, so counts and shares are approximate.", "A shell's centre is the mean energy of the middle 80% of its filled states, over all its element's atoms, and its marks are the means around their 10% and 90% points. Its count includes its share of the bonds, so a formally empty shell has one too.", "What a shell has below the lowest energy that is counted, as in the 2s bands of N, O and F, is left out, so its count can be short.", "Energies are from the valence-band top, and states are counted down to −12 eV. A shell may have gaps between its marks, so its centre is a mean and needn't be a level. Weight in a distant band can pull a mark far out, and the centre too.", "The shares of the highest filled and the lowest empty state are means over any states that are degenerate with them. Those within 0.3 eV can differ, since a flatter band nearby can outweigh that state.", "The d shell of Y is wide enough to take in part of the neighbours' states, so its weight in the filled states can be too high.", "The remaining notes are on the crystal's structure and ground state.", "r²SCAN binds monovalent Cu in oxides too weakly against divalent Cu and the metal, by about 0.1 eV for each Cu atom in our test against measurement. So it makes Cu₂O unstable against CuO and Cu, though the real one is stable.", "r²SCAN puts Cu's and Ag's filled d levels too high, so such a compound's gap is typically 0.8 to 1.5 eV too narrow, and can close."], "caution": "Some of these results are doubtful; see the notes after them.", "structure": {"cell": {"a": 3.533, "c": 17.001}, "sites": [["Y", "3a", 0, 0, 0], ["Cu", "3b", 0, 0, 0.5], ["O", "6c", 0, 0, 0.3936]], "relaxed_in": "r²SCAN", "starting_structure": "a calculated one from the Materials Project"}, "values": {"filled_shells": {"Y 4d": {"electrons_per_atom": 1.2, "centre_eV": -3.8, "lower_mark_eV": -5.3, "upper_mark_eV": -0.9}, "Cu 3d": {"electrons_per_atom": 9.6, "centre_eV": -1.0, "lower_mark_eV": -3.3, "upper_mark_eV": -0.3}, "O 2p": {"electrons_per_atom": 5.0, "centre_eV": -3.65, "lower_mark_eV": -5.1, "upper_mark_eV": -1.5}}, "shares_within_0.3_eV_of_the_valence_band_top_percent": {"Cu 3d": 69, "O 2p": 19, "Y 4d": 2, "the rest": 10}, "shares_within_0.3_eV_of_the_conduction_band_bottom_percent": {"Y 4d": 44, "O 2p": 9, "Cu 3d": 5, "the rest": 42}, "shares_of_the_highest_filled_state_percent": {"Cu 3d": 69, "O 2p": 14, "Y 4d": 1, "the rest": 16}, "shares_of_the_lowest_empty_state_percent": {"Y 4d": 55, "O 2p": 8, "the rest": 36}}, "ground_state": {"method": "r²SCAN", "program": "our DFT code", "energy_above_hull_meV_per_atom": 21, "magnetic_order": "none"}, "notes_on_the_results": {"notes": ["The rest of the states lies in shells that aren't named, such as most elements' outer s, or in no orbital, as between the atoms. At the conduction-band bottom it is so large that the named shells are a poor description. Most metals' empty p shells aren't projected on, so their neighbours' counts and shares take in part of that weight."]}, "run_times": {"this_property": ["Our DFT code, r²SCAN single point with density of states (4 atoms, 8×8×8 k-mesh, 18×18×18 k-mesh for the density of states): 28 s on 4 vCPUs (Intel Xeon)."]}}